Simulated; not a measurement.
{"formula": "Hf3Pd4", "space_group": "R-3", "property": "relaxed structure and formation energy", "method": {"name": "r²SCAN", "program": "dft", "known_error": "On alloys and other crystals with few anions or none in our tests, it missed measured formation enthalpies by 0.05 eV per atom and volumes by 1.5% on average. Its competing phases and elements may have used any of our builds. Put on one zero, their energies agreed within 0.13 meV per atom in nine of ten, but about one magnetic run in fifty ended in another state."}, "notes": ["A learned potential took the relaxation's first steps, and DFT finished it. No distortion of lower symmetry was looked for, except any that an order of spins or orbitals brings, so the crystal may be unstable against one.", "The values with spin–orbit coupling rest on a further run, with no atom moved. All the others leave it out.", "The hull is built from a list of measured and predicted phases of these elements, in the same method. Most of those were relaxed by a learned potential and then loosely by DFT, which in a few left the potential's cell as it was.", "In our tests the cohesive energies of 22 transition metals missed by 0.4 eV per atom on average, and a compound carries its elements' errors in proportion.", "The states at the Fermi level are averaged over about 0.1 eV.", "A label such as Pd1 counts that element's sites, in the structure's order.", "The formation energy is relative to hcp Hf and fcc Pd (ferromagnetic in r²SCAN, unlike the real metal; the moments lower that metal by about 10 meV per Pd atom).", "Our list of phases has no other structure of this formula, so none was compared."], "structure": {"cell": {"a": 12.404, "c": 5.55}, "sites": [["Hf", "18f", 0.0432, 0.2186, 0.218], ["Pd", "3a", 0, 0, 0], ["Pd", "3b", 0, 0, 0.5], ["Pd", "18f", 0.0528, 0.266, 0.7047]], "relaxed_in": "r²SCAN", "before_relaxation": {"source": "a calculated one from the Alexandria database", "space_group": "R-3", "cell": {"a": 12.475, "c": 5.579}, "sites": [["Hf", "18f", 0.0434, 0.2191, 0.2175], ["Pd", "3a", 0, 0, 0], ["Pd", "3b", 0, 0, 0.5], ["Pd", "18f", 0.0526, 0.2654, 0.7045]]}}, "values": {"formation_energy_eV_per_atom": -0.733, "energy_above_hull_meV_per_atom": 16, "cohesive_energy_eV_per_atom": 5.8, "band_gap_eV": 0.0, "states_at_fermi_level_per_eV_per_atom": 0.54, "unenhanced_sommerfeld_coefficient_mJ_per_K2_per_mol_of_atoms": 1.28, "density_g_per_cm3": 12.95, "volume_Å3_per_atom": 17.61, "magnetic_order": "none", "formation_energy_with_spin_orbit_eV_per_atom": -0.735, "band_gap_with_spin_orbit_eV": 0.0, "states_at_fermi_level_with_spin_orbit_per_eV_per_atom": 0.54, "dimensions_of_bonding": 3, "is_polar": false, "nearest_neighbours_Å": {"Hf–Pd": 2.69, "Pd–Pd": 2.77}, "neighbours": {"Hf": "9 Pd at 2.69 to 3.02 Å and 5 Hf (1 at 3.23, 2 at 3.47 and 2 at 3.56 Å)", "Pd1": "6 Hf at 2.77 Å and 2 Pd at 2.77 Å", "Pd2": "8 Pd (2 at 2.77 and 6 at 3.23 Å) and 6 Hf at 2.94 Å", "Pd3": "7 Hf at 2.69 to 3.02 Å and 4 Pd (1 at 2.84, 2 at 2.91 and 1 at 3.23 Å)"}, "lowest_mixture_of_other_formulas": [{"formula": "Hf3Pd5", "space_group": "P4/mmm", "share_of_atoms": 0.571, "formation_energy_eV_per_atom": -0.797, "structure_is_by_analogy": true}, {"formula": "HfPd", "space_group": "Cmcm", "share_of_atoms": 0.429, "formation_energy_eV_per_atom": -0.684, "structure_is_from": "the Materials Project"}], "energy_above_that_mixture_meV_per_atom": 16}, "notes_on_the_results": {"notes": ["The relaxed crystal is itself among the listed phases, one built by analogy.", "No lower state came from starting with parallel spins."]}, "run_times": {"relaxation_and_ground_state": ["The learned potential PET-MAD, first guess at the structure, which DFT may not use (14 atoms): 8 s on 4 vCPUs (AMD EPYC).", "r²SCAN single point, 2 runs (14 atoms): 15 s (135 k-points, light settings) and 30 s (54 k-points, spin-polarised) on 4 vCPUs (Intel Xeon).", "r²SCAN single point, 3 runs (14 atoms): from 11 s (135 k-points, spin-polarised, light settings) to 18 s (432 k-points) on 16 vCPUs (Intel Xeon), summing to 42 s.", "r²SCAN relaxation (14 atoms, 175 k-points, 5 steps): 12 s on 16 vCPUs (Intel Xeon).", "r²SCAN single point with band energies (14 atoms, 175 k-points, bands at 197 k-points): 30 s on 16 vCPUs (Intel Xeon).", "r²SCAN single point with density of states (14 atoms, 112 k-points, 896-point k-mesh for the density of states): 19 s on 16 vCPUs (Intel Xeon).", "r²SCAN+SOC single point with density of states (14 atoms, 112 k-points, 896-point k-mesh for the density of states): 90 s on 16 vCPUs (Intel Xeon).", "Together these used 55 vCPU-minutes."]}}